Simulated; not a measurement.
{"formula": "Sc4NiRh2Pt", "space_group": "R-3m", "property": "magnetic moments under pressure", "method": {"name": "r²SCAN, from cells of slightly less and more volume with the shape and atoms relaxed, at 0 K", "program": "dft", "known_error": "In our tests of r²SCAN on three strongly magnetic metals, the net moment's fall with pressure was within 12% of the measured one in two of them, but three times too small in YFe₂, and in 29 crystals whose d ln m/d ln V was 1 or more, another meta-GGA found no magnetic order in half, and typically differed by a factor of two in the rest."}, "notes": ["The values leave out spin–orbit coupling."], "caution": "The crystal's structure or ground state is in some doubt; see the notes after the results.", "values": {"log_moment_slope_with_log_volume": 4.16, "hydrostatic_bulk_modulus_GPa": 140}, "structure": {"cell": {"a": 4.548, "c": 22.3}, "sites": [["Sc", "6c", 0, 0, 0.1229], ["Sc", "6c", 0, 0, 0.3732], ["Ni", "3a", 0, 0, 0], ["Rh", "6c", 0, 0, 0.2506], ["Pt", "3b", 0, 0, 0.5]], "relaxed_in": "r²SCAN", "starting_structure": "a calculated one from the Alexandria database"}, "ground_state": {"method": "r²SCAN", "program": "dft", "energy_above_hull_meV_per_atom": 28, "magnetic_order": "antiferromagnetic"}, "notes_on_the_results": {"notes": ["With 2% less and more volume (steps of 0.02 in ln V), and the shape and atoms relaxed, in the same magnetic order, the pressure changes by +2.92 and −2.68 GPa, which is a bulk modulus of 140 GPa. Each 1% of volume changes a by 0.33% and c by 0.34%.", "The integral of the spin density's size, which is 0.12 μB per atom, changes by −8.46% when squeezed and by +8.20% when stretched, so d ln m/d ln V is 4.16.", "The remaining notes are on the crystal's structure and ground state.", "Only some starts reach its moments, and DFT often gives such a metal moments that the real one lacks, so this one's may not be real."]}, "run_times": {"this_property": ["r²SCAN relaxation in a fixed cell, 5 runs (16 atoms, 432 k-points, spin-polarised): from 31 s (1 step) to 74 s (3 steps) on 16 vCPUs (AMD EPYC), summing to 4.4 min."]}}